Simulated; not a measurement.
{"formula": "PbIn2UCl8", "space_group": "P2/m", "property": "magnetic ground state among collinear orders", "method": {"name": "r²SCAN+rVV10", "program": "dft", "known_error": "On compounds of Ce, Yb and the actinides in our tests, it told rightly whether a magnet has a net moment or is an antiferromagnet in 29 of 41, and gave moments to 30 of 43 that have no magnetic order. Its competing phases and elements may have used any of our builds. Put on one zero, their energies agreed within 0.13 meV per atom in nine of ten, but about one magnetic run in fifty ended in another state."}, "notes": ["The moments are spins alone, and a site's is that within a sphere whose radius is about 0.4 of its atom's shortest bond.", "A label such as Cl2 counts that element's sites, in the structure's order.", "The values with spin–orbit coupling rest on a further run, with no atom moved and the spins started along c. All the others leave it out. A small change in an actinide's spin doesn't show that the coupling matters little.", "A partly filled 5f shell has several states in r²SCAN, and a calculation can end in one that is up to 0.1 eV per atom above the lowest, with another gap and another ranking of the magnetic orders. In our tests against measurement, r²SCAN bound uranium's fluorides and chlorides too strongly, by 0.06 to 0.24 eV per atom, and most at its highest valences.", "The moments on uranium are the spins alone, without the orbital moment, which opposes the spin and is usually as large or larger. The real moments on uranium, and their order, may be quite different, or they may vanish.", "r²SCAN puts the filled 5f levels of uranium too high and the empty ones too low, so the real gap may be much wider than r²SCAN's, as it was by 1.5 to 2 eV in our tests of three dioxides.", "With spin–orbit coupling a gap in r²SCAN+rVV10 is usually too narrow, so it needn't be nearer the real one than the gap without."], "caution": "Some of these results are doubtful; see the notes after them.", "structure": {"cell": {"a": 7.516, "b": 8.841, "c": 5.73, "beta": 101.75}, "sites": [["Pb", "1a", 0, 0, 0], ["In", "2l", 0.5, 0.241, 0.5], ["U", "1b", 0, 0.5, 0], ["Cl", "2m", 0.2307, 0, 0.4614], ["Cl", "2n", 0.1981, 0.5, 0.4223], ["Cl", "4o", 0.2209, 0.2713, 0.9342]], "relaxed_in": "r²SCAN+rVV10", "starting_structure": "a calculated one from the Alexandria database"}, "values": {"magnetic_order": "ferromagnetic", "kind_of_order_is_decided_in_this_method": false, "net_moment_μB_per_formula_unit": 2.0, "magnetisation_T": 0.063, "site_moments_μB": {"U": 1.88, "Cl2": -0.04}, "with_spin_orbit": {"sizes_of_spin_moments_μB": {"U": 1.77}, "net_spin_moment_μB_per_formula_unit": 1.9}, "without_it_on_the_same_k_points": {"sizes_of_spin_moments_μB": {"U": 1.88}, "net_spin_moment_μB_per_formula_unit": 2.0}, "list_of_orders": [{"order": "spins opposed in none of the U–U pairs at 5.73 Å, all at 7.52 Å and all at 8.84 Å", "energy_meV_per_magnetic_atom": -0.1}, {"order": "spins opposed in none of the U–U pairs at 5.73 Å, all at 7.52 Å and none at 8.84 Å", "energy_meV_per_magnetic_atom": -0.1}, {"order": "parallel spins", "energy_meV_per_magnetic_atom": 0}, {"order": "spins opposed in none of the U–U pairs at 5.73 Å, none at 7.52 Å and all at 8.84 Å", "energy_meV_per_magnetic_atom": 0.0}, {"order": "spins opposed in all of the U–U pairs at 5.73 Å, none at 7.52 Å and all at 8.84 Å", "energy_meV_per_magnetic_atom": 0.2}]}, "ground_state": {"method": "r²SCAN+rVV10", "program": "dft", "energy_above_hull_meV_per_atom": 96}, "notes_on_the_results": {"notes": ["By their coarse meshes of k-points, the list's energies can be several meV off.", "The lowest orders that were compared lie within 1 meV per magnetic atom of each other, so in this method the crystal would order only below about 10 K, if at all, unless other pairs of spins couple more strongly.", "The crystal's relaxation moved far from the starting structure.", "The magnetic order is undecided, since the lowest states are too close to rank with confidence. One of them has opposed spins and no net moment, and the values are for another.", "No state is clearly lower than this one, of those found from 13 collinear starts. The list's distances and energies, per U, are from rougher runs with fewer k-points, on the structure relaxed from parallel spins. With the full k-points, and relaxed only where that promised a gain, the best other state lies 0.1 meV per U lower. That is so slight that parallel spins are shown by convention. The gap depends on the order: in r²SCAN+rVV10 and on the same k-points, another state, with opposed spins and no net moment, has a gap that is 0.09 eV wider. The list leaves out further states, from +0.2 up."]}}